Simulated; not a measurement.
{"formula": "BiCuS3", "space_group": "Pnma", "property": "elastic stiffness", "method": {"name": "r²SCAN, from the stresses under strains of about 1% with the atoms relaxed, at 0 K", "program": "dft", "known_error": "In our tests of r²SCAN on semiconductors and insulators without moments, the bulk modulus was typically 6% from the measured one (167 crystals), and the shear modulus 4%, mostly too high (57). The strained cells have tetrahedra with Blöchl's correction."}, "notes": ["The constants are the independent ones, in Voigt's notation, with x along a and y in the plane of a and b.", "The first three moduli are a polycrystal's, as Hill's means of Reuss's and Voigt's bounds, and they give the sound speeds and the Debye temperature. The hydrostatic bulk modulus is a single crystal's, in the limit of zero pressure. The minimum conductivity is Cahill's estimate of what vibrations alone would carry in the same solid fully disordered, at high temperature, and isn't the crystal's.", "An elastically stable crystal can still have unstable vibrations.", "The values leave out spin–orbit coupling.", "The remaining notes are on the crystal's structure and ground state.", "The ground state's two gaps alone don't show whether spin–orbit coupling has inverted the bands.", "r²SCAN puts Cu's and Ag's filled d levels too high, so such a compound's gap is typically 0.6 to 1.1 eV too narrow, and can close.", "With spin–orbit coupling a gap in r²SCAN is usually too narrow, unless the bands are inverted, so it needn't be nearer the real one than the gap without."], "values": {"bulk_modulus_GPa": 42.3, "shear_modulus_GPa": 21.4, "young_modulus_GPa": 54.8, "poisson_ratio": 0.28, "elastically_stable": true, "elastic_constants_GPa": {"C11": 58.5, "C12": 6.8, "C13": 17.5, "C22": 132, "C23": 41.4, "C33": 88.5, "C44": 21.8, "C55": 12.3, "C66": 13.8}, "density_g_per_cm3": 5.4, "hydrostatic_bulk_modulus_GPa": 38.9, "bulk_modulus_bounds_GPa": [38.9, 45.6], "shear_modulus_bounds_GPa": [18.9, 23.8], "universal_anisotropy_index": 1.5, "bulk_over_shear_modulus": 1.98, "young_moduli_along_x_y_z_GPa": [55.0, 113, 71.5], "linear_compressibilities_along_x_y_z_per_TPa": [14.7, 4.91, 6.1], "longitudinal_sound_speed_km_per_s": 3.62, "transverse_sound_speed_km_per_s": 1.99, "mean_sound_speed_km_per_s": 2.22, "debye_temperature_K": 233, "minimum_lattice_thermal_conductivity_W_per_m_K": 0.53}, "structure": {"cell": {"a": 6.484, "b": 10.592, "c": 6.609}, "sites": [["Bi", "4a", 0, 0, 0], ["Cu", "4c", 0.1889, 0.25, 0.3977], ["S", "4c", 0.0471, 0.25, 0.0874], ["S", "8d", 0.08, 0.0699, 0.5824]], "relaxed_in": "r²SCAN", "starting_structure": "a calculated one from the Alexandria database"}, "ground_state": {"method": "r²SCAN", "program": "dft", "energy_above_hull_meV_per_atom": 108, "magnetic_order": "none"}, "run_times": {"this_property": ["r²SCAN relaxation in a fixed cell for the elastic constants, 7 runs (20 atoms, 770 k-points): from 59 s to 3.0 min (both of those: 5 steps) on 16 vCPUs, summing to 15 min.", "r²SCAN single point for the elastic constants (20 atoms, 770 k-points): 70 s on 16 vCPUs (Intel Xeon).", "Together these used 4.4 vCPU-hours."]}}